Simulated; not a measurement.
{"formula": "MgZr2F10", "space_group": "C2/c", "property": "spin–orbit splittings at the band edges", "method": {"name": "r²SCAN with spin–orbit coupling", "program": "dft", "known_error": "In our tests on 11 semiconductors with no atom heavier than tellurium, r²SCAN's split-off energies were typically 5% under the measured ones (in Carrier and Wei, arXiv:cond-mat/0403409), while its gaps are usually too narrow, and its spin splittings have had only one test against measurement (Sakano et al., arXiv:1205.3005)."}, "notes": ["The bands, and so the gap, were made self-consistent with spin–orbit coupling, with no atom moved.", "The crystal has an inversion, which with time reversal keeps every level twofold, so no band's spins are split.", "Coordinates of k are in the reciprocal axes of the conventional cell.", "The remaining notes are on the crystal's structure and ground state.", "The gap of a halide in r²SCAN is typically 25 to 35% too narrow, by our tests."], "structure": {"cell": {"a": 5.231, "b": 15.962, "c": 8.64, "beta": 107.22}, "sites": [["Mg", "4e", 0, 0.0581, 0.25], ["Zr", "8f", 0.1744, 0.353, 0.0574], ["F", "4e", 0, 0.3384, 0.25], ["F", "4e", 0, 0.8162, 0.25], ["F", "8f", 0.0898, 0.2237, 0.0562], ["F", "8f", 0.1707, 0.0727, 0.0814], ["F", "8f", 0.1826, 0.3712, 0.6022], ["F", "8f", 0.2394, 0.4637, 0.1743]], "relaxed_in": "r²SCAN", "starting_structure": "a guess, made by putting other elements into another crystal's structure, and relaxing or resizing it with learned potentials"}, "values": {"r²SCAN_gap_without_the_coupling_eV": 6.68, "r²SCAN_gap_with_the_coupling_eV": 6.68, "valence_top_at": "near k = (0.25, 0.08, −0.17)", "conduction_bottom_at": "Γ", "valence_spin_splitting_meV": 0, "valence_spin_splitting_coefficient_α_eV_Å": 0, "conduction_spin_splitting_meV": 0, "conduction_spin_splitting_coefficient_α_eV_Å": 0}, "ground_state": {"method": "r²SCAN", "program": "dft", "energy_above_hull_meV_per_atom": 43, "magnetic_order": "none"}, "notes_on_the_results": {"notes": ["Without the coupling, neither edge is a threefold level that lies clear of the other bands, so no split-off energy is given."]}, "run_times": {"this_property": ["r²SCAN+SOC single point with band energies (26 atoms, 24 k-points, with a search for the band edges over many further k-points): 20 s on 16 vCPUs (AMD EPYC)."]}}